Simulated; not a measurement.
{"formula": "Zr3ZnAl", "space_group": "Cmcm", "property": "optical response and colour of a metal", "method": {"name": "r²SCAN", "program": "dft", "known_error": "In our tests on 21 metals, its reflectance near 633 nm missed the measured one by 4 percentage points in the median, but by 19 to 28 in copper, TiN and AuAl₂, and in an earlier test by 38 in VN."}, "notes": ["The spectrum is that of independent particles, without local fields or spin–orbit coupling. The free electrons' damping isn't calculated, but taken as 0.1 eV. The transitions between bands are smeared by 0.1 eV, and their lifetimes, which would smooth peaks and dips, are left out.", "A reflectance is a flat surface's at normal incidence, and the colour is that of its mirror reflection in daylight. They and ε are means over polarisations. The film is free-standing and has that mean ε, and the sunlight is AM1.5G. The sphere is far smaller than the wavelength, and a value for a range is a mean over photon energy.", "The lowest plasmon is taken as the first energy at which ε₁ rises through zero with an ε₂ under 2, or under 5 if that zero is sharp. The strongest peak of energy loss can lie far higher. Over 8 eV ε₁ often grazes zero, so the plasmon can be many eV wide, and another zero could have counted. Its energy hasn't been tested against measurement."], "values": {"unscreened_plasma_energy_of_free_electrons_eV": 2.63, "least_unscreened_plasma_energy_over_polarisations_eV": 1.55, "polarisation_of_plasmon_and_onset": "along c", "lowest_plasmon_eV": 15.67, "interband_onset_eV": null, "reflectance_percent": {"450 nm": 58, "550 nm": 61, "633 nm": 58, "650 nm": 58}, "permittivity_at_633_nm": {"ε1": 4.2, "ε2": 30}, "interband_ε2": {"0.5 eV": 46, "0.75 eV": 33, "1 eV": 27, "1.25 eV": 30, "1.5 eV": 36, "2 eV": 30, "3 eV": 15, "5 eV": 8.0}, "colour_CIELAB": {"L*": 82, "a*": -3, "b*": 2, "C*": 3}, "sunlight_absorbed_by_an_opaque_piece_percent": 42, "daylight_through_a_10_nm_film_percent": 15, "width_of_hyperbolic_range_eV": 0.0, "absorption_of_a_small_sphere_in_water_um2_per_um3": {"400 to 700 nm": 12, "700 to 1350 nm": 3.5}, "mean_interband_ε2_from_800_to_2500_nm": 33}, "structure": {"cell": {"a": 4.753, "b": 17.729, "c": 4.753}, "sites": [["Zr", "4c", 0, 0.0561, 0.25], ["Zr", "4c", 0, 0.2499, 0.25], ["Zr", "4c", 0, 0.4433, 0.25], ["Zn", "4c", 0, 0.6524, 0.25], ["Al", "4c", 0, 0.8455, 0.25]], "relaxed_in": "r²SCAN", "starting_structure": "a calculated one from the Alexandria database"}, "ground_state": {"method": "r²SCAN", "program": "dft", "energy_above_hull_meV_per_atom": 78, "magnetic_order": "none"}, "notes_on_the_results": {"notes": ["The free electrons' plasma energy is 2.63 eV (3.0 along a, 1.6 along b and 3.1 along c). The plasmon is given for light polarised along c, where the crystal conducts best. That polarisation's ε₁ first rises through zero at 0.63 eV, but with an ε₂ of 44 that is too damped to count as a plasmon. The lowest zero that is sharp, or has little loss, is the plasmon at 15.67 eV.", "Up to 8 eV, the mean ε₂ of the transitions between bands has local peaks of 37 at 1.5 eV and 6.5 at 7.5 eV. For light polarised along c, the ε₂ of the transitions between bands is already over 1 at 0.3 eV, the lowest energy that is looked at, so no onset is given. A clear window, in which it stays under 1 just above the plasmon, is looked for only where the plasmon lies under 5 eV.", "The absorption of a small sphere of it in water has no strong, clear peak between 0.5 and 5 eV, but rises to 63 μm² per μm³ by 5 eV. The sphere's plasmon needs ε₁ near −3.5 and a small ε₂.", "From 0.3 eV, the lowest energy that is looked at, to 0.70 eV, ε₁ is negative for one polarisation and positive for another, and that is the widest of several such stretches. But to count as hyperbolic it has to be larger in size than ε₂ in both, and no such range is 0.05 eV wide. Within that stretch it comes nearest at 0.30 eV, where ε is −54 + 98i along a, 36 + 41i along b and −50 + 90i along c."]}, "run_times": {"this_property": ["r²SCAN single point with independent-particle optics (10 atoms, 320 k-points, 160-point k-mesh for the optics, 140 bands, k·p interpolation between the k-points): 2.0 min on 4 vCPUs (AMD EPYC)."]}}